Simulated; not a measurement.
{"formula": "Ba3GaPu2O9", "space_group": "P3", "property": "magnetic ground state among collinear orders", "method": {"name": "r²SCAN+U (U = 1 eV on Pu)", "program": "dft", "known_error": "Our tests don't give its error for the magnetic order of a compound of Np or Pu, and it can choose the wrong order, or give one to a crystal that really has none."}, "notes": ["The moments are spins alone, and a site's is that within a sphere whose radius is about 0.4 of its atom's shortest bond.", "A label such as Pu2 counts that element's sites, in the structure's order.", "The values with spin–orbit coupling rest on a further run, with no atom moved and the spins started along c. All the others leave it out. A small change in an actinide's spin doesn't show that the coupling matters little.", "The moments on plutonium are the spins alone, without the orbital moment, which opposes the spin and is usually as large or larger. The real moments on plutonium, and their order, may be quite different, or they may vanish.", "With a U, an order of the f orbitals can distort a crystal far more than it really does."], "caution": "Some of these results are doubtful; see the notes after them.", "values": {"magnetic_order": "ferromagnetic", "kind_of_order_is_decided_in_this_method": false, "net_moment_μB_per_formula_unit": 7.0, "magnetisation_T": 0.36, "site_moments_μB": {"Pu2": 2.8, "Pu1": 3.45, "O3": -0.04, "O2": -0.03}, "with_spin_orbit": {"sizes_of_spin_moments_μB": {"Pu": {"from": 2.62, "to": 3.28}}, "net_spin_moment_μB_per_formula_unit": 6.67}, "without_it_on_the_same_k_points": {"sizes_of_spin_moments_μB": {"Pu": {"from": 2.8, "to": 3.45}}, "net_spin_moment_μB_per_formula_unit": 7.0}, "list_of_orders": [{"order": "spins opposed in 1/3 of the Pu1–Pu2 pairs at 4.37 Å and 1/3 at 5.84 Å", "energy_meV_per_magnetic_atom": -0.1}, {"order": "parallel spins", "energy_meV_per_magnetic_atom": 0}, {"order": "spins opposed in 2/3 of the Pu1–Pu2 pairs at 4.37 Å and 1/3 at 5.84 Å", "energy_meV_per_magnetic_atom": 0.3}, {"order": "spins opposed in 1/3 of the Pu1–Pu2 pairs at 4.37 Å and 2/3 at 5.84 Å", "energy_meV_per_magnetic_atom": 0.5}, {"order": "spins opposed in all of the Pu1–Pu2 pairs at 4.37 Å and none at 5.84 Å", "energy_meV_per_magnetic_atom": 1.4}]}, "structure": {"cell": {"a": 5.973, "c": 7.39}, "sites": [["Ba", "1a", 0, 0, 0], ["Ba", "1b", "1/3", "2/3", 0.3392], ["Ba", "1c", "2/3", "1/3", 0.6538], ["Ga", "1a", 0, 0, 0.501], ["Pu", "1b", "1/3", "2/3", 0.8147], ["Pu", "1c", "2/3", "1/3", 0.1776], ["O", "3d", 0.1568, 0.3172, 0.6515], ["O", "3d", 0.3229, 0.1642, 0.3365], ["O", "3d", 0.5015, 0.4968, 0.0033]], "relaxed_in": "r²SCAN+U (U = 1 eV on Pu)", "starting_structure": "a calculated one from the Alexandria database"}, "ground_state": {"method": "r²SCAN+U", "program": "dft", "energy_above_hull_meV_per_atom": 23}, "notes_on_the_results": {"notes": ["By their coarse meshes of k-points, the list's energies can be several meV off.", "The crystal's structure is within 0.1 Å of space group P3m1.", "The crystal's relaxation began in space group P-3m1 with 15 atoms in the primitive cell, and didn't keep that symmetry.", "The magnetic order is undecided, since the lowest states are too close to rank with confidence. One of them has opposed spins and no net moment, and the values are for another. The pairs that O bridges at over 140° are Pu–O–Pu at 4.37 Å (179°).", "This is the lowest state found from nine collinear starts. The list's distances and energies, per Pu, are from rougher runs with fewer k-points, on the structure relaxed from parallel spins. The differences below zero are too small for those runs to tell, and the lowest had no final run. In the rougher runs, an opposed order at +1.4 meV per Pu has a gap in r²SCAN+U that is 0.05 eV narrower than parallel spins'. The list leaves out further states, from +1.0 up.", "The electrons with a U may settle in several states, and this is the lowest that a search found in this cell. The orbitals with a U have less symmetry than the starting structure, and the atoms were free to follow. A run that starts from free atoms' orbitals, with high parallel spins, ends instead in a metal. That lies 19 meV per atom above the lowest state that a search of the orbitals finds, with both on a starting guess that a learned potential had relaxed and DFT hadn't."]}}